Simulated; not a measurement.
{"formula": "Ba2Lu2O5", "space_group": "Ima2", "property": "Bader charges", "method": {"name": "r²SCAN, with Bader's analysis of the density", "program": "our DFT code", "known_error": "In our tests on over 100 crystals, our DFT code's and VASP's mean charges of an element differed by 0.01 e in the median, and by about 0.3 e at most, in perchlorates, where our DFT code's match a calculation with all the electrons."}, "notes": ["Sites are numbered by element in the order of the structure's list, and are given only where an element's atoms differ by 0.05 e or more.", "A Bader charge is not an oxidation state: in a salt it's usually smaller, and in an alloy it also counts how the atoms share the space.", "Our own script averages the atoms' charges, and gives any maximum of the density on a bond between two like atoms of a non-metal or metalloid to those atoms.", "The remaining notes are on the crystal's structure and ground state.", "The gap in r²SCAN is typically 20 to 30% too narrow, by our tests."], "caution": "The crystal's structure or ground state is in some doubt; see the notes after the results.", "values": {"mean_charges_e": {"Ba": 1.53, "Lu": 2.1, "O": -1.45}, "charges_of_unlike_sites_e": {"Lu1": 2.16, "Lu2": 2.05}, "mean_basin_volumes_Å3": {"Ba": 24.4, "Lu": 13.6, "O": 16.8}}, "structure": {"cell": {"a": 16.55, "b": 6.312, "c": 6.132}, "sites": [["Ba", "8c", 0.1071, 0.0222, 0], ["Lu", "4a", 0, 0, 0.4933], ["Lu", "4b", 0.25, 0.5691, 0.0316], ["O", "4b", 0.25, 0.6412, 0.3651], ["O", "8c", 0.0113, 0.7456, 0.2461], ["O", "8c", 0.1373, 0.0642, 0.4721]], "relaxed_in": "r²SCAN", "starting_structure": "a calculated one from the Open Quantum Materials Database"}, "ground_state": {"method": "r²SCAN", "program": "our DFT code", "energy_above_hull_meV_per_atom": 36, "magnetic_order": "none"}, "notes_on_the_results": {"notes": ["The remaining notes are on the crystal's structure and ground state.", "Another structure of this formula, one built by analogy in space group Pbam, lies 6 meV per atom below the crystal."]}, "run_times": {"this_property": ["Our DFT code, r²SCAN single point with Bader charges (18 atoms, 120 k-points): 48 s on 4 vCPUs (AMD EPYC)."]}}